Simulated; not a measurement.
{"formula": "Cu3Pt3S8", "space_group": "R-3m", "property": "relaxed structure and formation energy", "method": {"name": "r²SCAN", "program": "dft", "known_error": "On compounds other than oxides and halides in our tests, it missed measured formation enthalpies by 0.06 eV per atom and volumes by 1.6% on average. Its competing phases and elements may have used any of our builds. Put on one zero, their energies agreed within 0.13 meV per atom in nine of ten, but about one magnetic run in fifty ended in another state."}, "notes": ["The values with spin–orbit coupling rest on a further run, with no atom moved and the spins started along c. All the others leave it out.", "The hull is built from a list of measured and predicted phases of these elements, in the same method. Most of those were relaxed by a learned potential and then loosely by DFT, which in a few left the potential's cell as it was.", "In our tests the cohesive energies of 22 transition metals missed by 0.4 eV per atom on average, and a compound carries its elements' errors in proportion.", "The states at the Fermi level are averaged over about 0.1 eV.", "A label such as Cu1 counts that element's sites, in the structure's order.", "The formation energy is relative to fcc Cu, fcc Pt and orthorhombic S₈.", "Our list of phases has no other structure of this formula, so none was compared.", "r²SCAN can give a metal moments that are too large, or that the real one lacks, and can choose the wrong order."], "structure": {"cell": {"a": 7.082, "c": 17.467}, "sites": [["Cu", "3a", 0, 0, 0], ["Cu", "6c", 0, 0, 0.4141], ["Pt", "9d", 0.5, 0, 0.5], ["S", "6c", 0, 0, 0.2375], ["S", "18h", 0.1536, 0.8464, 0.0886]], "relaxed_in": "r²SCAN", "before_relaxation": {"source": "a calculated one from the Alexandria database", "space_group": "R-3m", "cell": {"a": 7.136, "c": 17.815}, "sites": [["Cu", "3a", 0, 0, 0], ["Cu", "6c", 0, 0, 0.4196], ["Pt", "9d", 0.5, 0, 0.5], ["S", "6c", 0, 0, 0.2356], ["S", "18h", 0.1526, 0.8474, 0.0895]]}}, "values": {"formation_energy_eV_per_atom": -0.392, "energy_above_hull_meV_per_atom": 8, "cohesive_energy_eV_per_atom": 4.13, "band_gap_eV": 0.0, "states_at_fermi_level_per_eV_per_atom": 0.21, "unenhanced_sommerfeld_coefficient_mJ_per_K2_per_mol_of_atoms": 0.49, "density_g_per_cm3": 6.78, "volume_Å3_per_atom": 18.06, "magnetic_order": "antiferromagnetic", "kind_of_order_is_decided_in_this_method": true, "net_moment_μB_per_formula_unit": 0.0, "formation_energy_with_spin_orbit_eV_per_atom": -0.394, "band_gap_with_spin_orbit_eV": 0.0, "states_at_fermi_level_with_spin_orbit_per_eV_per_atom": 0.21, "dimensions_of_bonding": 3, "is_polar": false, "nearest_neighbours_Å": {"Cu–S": 2.21, "Pt–S": 2.39}, "neighbours": {"Cu1": "6 S at 2.44 Å [CuS₆ octahedron, angles 84 to 96°]", "Cu2": "4 S (3 at 2.21 and 1 at 3.09 Å) and 1 Cu at 3.00 Å [CuS₃ trigonal plane; 3 more S at 3.61 Å]", "Pt": "6 S at 2.39 Å [PtS₆ octahedron, angles 84 to 96°]", "S1": "3 Pt at 2.39 Å and 1 Cu at 3.09 Å", "S2": "2 Cu at 2.21 and 2.44 Å and 2 Pt at 2.39 Å"}, "shortest_distances_of_other_pairs_Å": {"Pt–Pt": 3.54, "Cu–Pt": 3.56}, "lowest_mixture_of_other_formulas": [{"formula": "CuPt2S4", "space_group": "P2/m", "share_of_atoms": 0.5, "formation_energy_eV_per_atom": -0.44, "structure_is_from": "the Materials Project"}, {"formula": "CuS", "space_group": "R-3m", "share_of_atoms": 0.286, "formation_energy_eV_per_atom": -0.293, "structure_is_from": "our own calculations"}, {"formula": "PtS2", "space_group": "P-3m1", "share_of_atoms": 0.214, "formation_energy_eV_per_atom": -0.45, "structure_is_from": "the Materials Project"}], "energy_above_that_mixture_meV_per_atom": 8}, "notes_on_the_results": {"notes": ["DFT reaches this structure both by itself and after a learned potential has taken the relaxation's first steps. No distortion of lower symmetry was looked for, except any that an order of spins or orbitals brings, so the crystal may be unstable against one.", "Through its 6 S, Cu1 shares edges with 6 Pt, and corners with 6 Cu (Cu–S–Cu 137°). Through its 4 S, Cu2 shares corners with 3 Cu (Cu–S–Cu 137°) and 9 Pt. Through its 6 S, Pt shares edges with 2 Cu and 4 Pt, and corners with 6 Cu.", "The CuS in the mixture lies 8 meV per atom below a measured form, which is in space group P6_3/mmc (COD 9009723).", "It has no gap, as the valence and conduction bands overlap, by at least 0.57 eV.", "With spin–orbit coupling it has no gap, as the valence and conduction bands overlap by at least 0.55 eV. Without it there is none, as they overlap by at least 0.57 eV. The two overlaps come from different k-points, so a change in them needn't all be the coupling's."]}, "run_times": {"relaxation_and_ground_state": ["The learned potential PET-MAD, first guess at the structure, which DFT may not use (14 atoms): 12 s on 4 vCPUs (Intel Xeon).", "r²SCAN single point, 8 runs (14 atoms): from 10 s (5×5×5 k-mesh, light settings) to 19 s (4×4×4 k-mesh, spin-polarised, light settings) on 4 vCPUs (AMD EPYC), summing to 2.0 min.", "r²SCAN single point, 9 runs (spin-polarised): from 9 s (14 atoms, 7×7×7 k-mesh) to 36 s (28 atoms, 196 k-points) on 16 vCPUs (AMD EPYC), summing to 2.4 min.", "r²SCAN relaxation, 6 runs (spin-polarised): from 7 s (14 atoms, 4×4×4 k-mesh, 5 steps) to 2.5 min (28 atoms, 192 k-points, 6 steps) on 16 vCPUs (AMD EPYC), summing to 5.8 min.", "r²SCAN single point with band energies, 3 runs (28 atoms, 196 k-points, spin-polarised): from 28 s (bands at 15 k-points) to 62 s (bands at 68 k-points) on 16 vCPUs (AMD EPYC), summing to 2.0 min.", "r²SCAN single point with density of states (28 atoms, 32 k-points, 256-point k-mesh for the density of states, spin-polarised): 24 s on 16 vCPUs (AMD EPYC).", "r²SCAN+SOC single point with density of states (28 atoms, 32 k-points, 256-point k-mesh for the density of states): 62 s on 16 vCPUs (AMD EPYC).", "r²SCAN+SOC single point with band energies (28 atoms, 32 k-points, bands at 11 k-points): 49 s on 16 vCPUs (AMD EPYC).", "Together these used 3.5 vCPU-hours."]}}